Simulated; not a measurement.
{"step": "SiH3* → SiH2* + H*", "face": "Ni(111)", "about": "Part of a network of reactions for the thermal atomic layer deposition of Ni on itself. The slab was cut from the crystal at rev-vdW-DF2's lattice (a = 3.497 Å), and is 6.1 Å thick, with its lowest 50% of atoms held. It's a magnet in rev-vdW-DF2, with up to 0.7 μB on an atom, and the learned potentials that proposed its structures take no spin. In rev-vdW-DF2's tests of this slab with Cl, CO and an adatom, a finer k-mesh than the energies' moved an energy of adsorption by up to 0.01 eV (0.8%), a wider cell (where the site was the same) by 0.007 eV (0.4%), and more held layers by 0.01 eV (0.6%), where the percentages are of those energies' mean size. r²SCAN+rVV10 makes the clean slab a stronger magnet than rev-vdW-DF2 does (0.81 μB an atom against 0.65), and can stand apart on it: counted from CH₄ and H₂, it puts a C atom 0.48 eV higher, against at most 0.13 on the pure metals without spin.", "method": "Plane-wave PAW DFT in our DFT code. rev-vdW-DF2 made the structures and vibrations, from starts that learned potentials proposed, and r²SCAN+rVV10, optB88-vdW and RPBE are single points on those structures. optB88-vdW is close kin to rev-vdW-DF2, so their agreement shows little, and RPBE has no dispersion, so it binds large fragments too weakly. A star marks what is adsorbed. Each fragment is alone in its cell on a clean face, where a film that grows is crowded and rough. Energies are electronic, with no zero-point energy unless they say so. The slab is Ni64, with its lowest 32 atoms held, in a cell of 0.85 nm² by 22.5 Å, with a dipole correction. Its k-mesh is 2×2 shifted for structures and 3×3 shifted for energies, which are extrapolated from a Gaussian smearing of 0.2 eV. Each energy had a search for lower electronic states. rev-vdW-DF2's also tested for a magnet, and the other methods have spin only where it found one. Wavenumbers are with the slab held still, so by the reduced mass the stretch of a bond to one of its atoms is too low, by up to about half where that atom is much the lighter. Reactants and products are each at their lowest found, and apart, from runs that aren't among those timed here. Atoms count as bonded within 1.22 times the sum of their covalent radii plus 0.1 Å, and hollows of different stacking aren't told apart.", "search": "The learned potential PET-MAD began 18 scans and 40 guesses with the bonds half made, and refined the lowest, which it also tried at 24 other places. Another learned potential climbed from 32 copies of the lowest tops. DFT tried 2 of the lowest paths, and a lower one may exist. Moves between sites and conformers are taken to be faster than the step. One calculator jumped between all these structures, which is the likely cause of any warning on its trajectory's energy.", "known_errors": ["Against 15 barriers of small molecules on Ru, Rh, Ir and NiAl, derived from measurements (three are those of functionals that match molecular beams, one of them RPBE), the mean absolute error was 0.41 eV (46% of the mean size) in rev-vdW-DF2, 0.50 (55%) in r²SCAN+rVV10, 0.35 (39%) in optB88-vdW and 0.16 (18%) in RPBE. On average rev-vdW-DF2 put the 7 from the gas 0.56 eV (77%) too low, the 5 splittings on the surface 0.29 eV (31%) too low and the 3 recombinations 0.28 eV (22%) too high. In rev-vdW-DF2, 29 differences between them of over 0.2 eV (0.87 on average) were 58% off, and 86% had the right sign. So rev-vdW-DF2 missed our pass mark (0.2 eV and 25%, with differences under 50% off and 85% right in sign). RPBE met it. Trends between faces are barely tested. No measured case had a halogen, a precursor or a large ligand, or was on Mo or a silicide.", "A random 162 steps were searched again on PET-MAD alone, about three times as hard and from another seed. In rev-vdW-DF2 its top was over 0.1 eV lower (about 14% of a typical barrier) in 24, and that much higher in 11. Only 10 of the lower ones were converged saddles that lead to the products, and those were at most 0.5 eV lower.", "As a test of the program alone, VASP made r²SCAN+rVV10 single points on the same structures for 1099 steps of smaller fragments without spin. Its barriers differed from our DFT code's by a mean 0.004 eV (0.6% of their mean size), and by at most 0.03."], "outcome": "The top is a saddle that was converged on DFT's forces, with a negative curvature along its mode. DFT relaxations from its two sides gave the structures before and after it. Those could stop at 0.05 eV/Å, so either may be a shelf and no true minimum.", "top_above_the_reactants_eV": {"rev-vdW-DF2": 0.03, "r²SCAN+rVV10": 0.05, "optB88-vdW": 0.04, "RPBE": 0.04, "range": "0.02 eV, of values near zero (0.02 eV without RPBE)"}, "reaction_energy_eV": {"rev-vdW-DF2": -0.29, "r²SCAN+rVV10": -0.22, "optB88-vdW": -0.28, "RPBE": -0.25, "range": "0.07 eV, 27% of their mean size (0.07 eV without RPBE)", "signs": "agree"}, "rates": {"about": "By transition-state theory, at kT/h over the highest in free energy of the top and the two sides, with no tunnelling, diffusion or count of equivalent paths. Where two fragments meet, a constant is per site, and is to be multiplied by both coverages. The adsorbate's atoms vibrate harmonically on a rigid slab, with imaginary modes and those under 50 cm⁻¹ raised to that, which understates the entropy of what is loosely bound.", "°C": [200, 300, 400], "forward": "In every method its free energy only falls, so it's at the theory's ceiling of kT/h, about 1e13 per s.", "backward": {"rev-vdW-DF2_zero_point_change_to_the_top_eV": -0.04, "rev-vdW-DF2_prefactor_over_the_top_at_300_°C_per_s": "1.5e+13", "log10_rate_constant_per_s": {"rev-vdW-DF2": [9.8, 10.5, 10.9], "r²SCAN+rVV10": [10.6, 11.1, 11.5], "optB88-vdW": [10.0, 10.6, 11.0], "RPBE": [10.2, 10.8, 11.2], "range": [0.8, 0.6, 0.6], "range_without_RPBE": [0.8, 0.6, 0.6]}}}, "in_rev-vdW-DF2": {"apart": {"SiH3*": "Si to 3 Ni; H to 1 Ni (×2)", "H*": "H to 3 Ni", "SiH2*": "Si to 3 Ni; H to 1 Ni"}, "along_the_path": {"before": {"eV_against_the_top_on_the_structures_mesh": -0.02, "parting_Si1–H4_Å": 1.74, "bonded": "Si to 3 Ni; H to 1 Ni (×2)"}, "top": {"eV_against_the_top_on_the_structures_mesh": 0.0, "parting_Si1–H4_Å": 1.99, "bonded": "Si to 3 Ni; H to 1 Ni (×2)"}, "after": {"eV_against_the_top_on_the_structures_mesh": -0.26, "parting_Si1–H4_Å": 2.75, "bonded": "Si to 3 Ni; H to 1 Ni; H to 3 Ni"}}, "at_the_top": {"bonds_to_the_slab_Å": {"Si1–Ni(s)": [2.19, 2.19, 2.23], "H2–Ni(s)": [1.56], "H4–Ni(s)": [1.52]}, "own_bonds_Å": {"Si1–H2": 1.75, "Si1–H3": 1.49}, "bader_charge_e": 0.31, "bader_charges_e": {"Si1": 1.53, "H2": -0.41, "H3": -0.61, "H4": -0.21}, "work_function_eV": {"clean": 5.33, "with_it": 4.94}, "d_band_centre_of_the_bonded_atoms_when_clean_eV": -1.46, "moment_of_the_cell_μB": {"clean": 41.45, "with_it": 40.16}, "largest_move_of_a_slab_atom_Å": 0.12, "wavenumbers_cm-1": "451i 190 216 228 369 370 493 576 910 1607 1732 2147", "structure_Å": "Si1 0.00 0.00 1.67; H2 -1.58 0.74 1.64; H3 0.12 -0.07 3.15; H4 -0.48 -1.91 1.45; Ni(s) -1.37 0.78 0.09; Ni(s) -0.06 -1.48 0.06; Ni(s) 1.23 0.76 0.02"}}, "run_times": ["a search for a fragment's poses with the learned potential PET-MAD (68 atoms): 162 s on 16 vCPUs (AMD EPYC).", "a search for a step's saddles with the learned potential PET-MAD (68 atoms): 404 s on 16 vCPUs (AMD EPYC).", "rev-vdW-DF2 search for a saddle and its ends in our DFT code, with the learned potential PET-MAD choosing the steps (68 atoms): 1,166 s on 16 vCPUs (Intel Xeon).", "rev-vdW-DF2 relaxation of a slab in our DFT code (64 atoms): 78 s on 16 vCPUs (AMD EPYC).", "rev-vdW-DF2 single point on a slab in our DFT code, with a search for lower electronic states, 3 runs (64 to 68 atoms): 145 to 180 s each on 16 vCPUs (AMD EPYC, Intel Xeon).", "r²SCAN+rVV10 single point on a slab in our DFT code, with a search for lower electronic states, 2 runs (64 to 68 atoms): 481 to 550 s each on 16 vCPUs (AMD EPYC, Intel Xeon).", "optB88-vdW single point on a slab in our DFT code, with a search for lower electronic states, 2 runs (64 to 68 atoms): 158 to 256 s each on 16 vCPUs (AMD EPYC, Intel Xeon).", "RPBE single point on a slab in our DFT code, with a search for lower electronic states, 2 runs (64 to 68 atoms): 139 to 316 s each on 16 vCPUs (Intel Xeon).", "searches for saddles and their ends with a learned potential, and not DFT (68 atoms): 22 s on one shared H100.", "rev-vdW-DF2 force constants of an adsorbate by finite differences in our DFT code (68 atoms): 1,333 s on 16 vCPUs (Intel Xeon)."]}